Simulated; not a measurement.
{"formula": "CaPd6Sn4", "space_group": "P-6m2", "property": "plasma frequency and Fermi velocity", "method": {"name": "r²SCAN", "program": "The DFT code and BoltzTraP2 26.3.1", "known_error": "In our tests on 28 metals, its plasma frequencies missed the measured ones by 13% in the median and were mostly too high, most of all in the magnets Fe and FeSn, at 1.7 and 2.6 times the measured."}, "notes": ["BoltzTraP2 interpolated the bands from 9982 irreducible k-points. The sums over the Fermi surface are at 300 K, without spin–orbit coupling. The plasma frequency is Drude's, unscreened. All electrons are taken to have one mean free path λ, which isn't calculated. Correlations that make electrons heavier are left out."], "values": {"plasma_frequency_eV": 3.67, "rms_fermi_velocity_1e5_m_per_s": 5.7, "resistivity_times_mean_free_path_1e-16_ohm_m2": 22.4, "lowest_plasma_frequency_eV": 3.38, "highest_plasma_frequency_eV": 4.18, "resistivity_times_mean_free_path_along_best_axis_1e-16_ohm_m2": 17.3, "resistivity_times_mean_free_path_along_worst_axis_1e-16_ohm_m2": 26.3}, "structure": {"cell": {"a": 7.689, "c": 4.132}, "sites": [["Ca", "1a", 0, 0, 0], ["Pd", "3j", 0.5366, 0.4634, 0], ["Pd", "3k", 0.2029, 0.7971, 0.5], ["Sn", "1c", "1/3", "2/3", 0], ["Sn", "3k", 0.8095, 0.1905, 0.5]], "relaxed_in": "r²SCAN", "starting_structure": "a calculated one from the Alexandria database"}, "ground_state": {"method": "r²SCAN", "program": "dft", "energy_above_hull_meV_per_atom": 6, "magnetic_order": "none"}, "notes_on_the_results": {"notes": ["The plasma frequency is 3.38 eV in the ab plane and 4.18 along c, with a root mean square of 3.67. On their own k-mesh, these sums have 0.30 states per eV and atom at the Fermi level.", "The resistivity times λ is 26.3 × 10⁻¹⁶ Ω m² in the ab plane and 17.3 along c, with a harmonic mean of 22.4."]}, "run_times": {"this_property": ["r²SCAN single point with band energies (11 atoms, 250 k-points, bands at 42 k-points): 37 s on 4 vCPUs (AMD EPYC).", "r²SCAN single point with band energies, 25 runs (11 atoms, 250 k-points): from 21 s (bands at 108 k-points) to 70 s (bands at 320 k-points) on 16 vCPUs, summing to 18 min.", "BoltzTraP2, band interpolation and Boltzmann transport, 5 runs (11 atoms, 7 bands): from 8 s (42 irreducible k-points) to 30 s (1,403 irreducible k-points) on 4 vCPUs (AMD EPYC), summing to 66 s.", "BoltzTraP2, band interpolation and Boltzmann transport, 2 runs (11 atoms, 7 bands): 1.7 min (3,648 irreducible k-points) and 19 min (9,982 irreducible k-points) on 32 vCPUs.", "Together these used 16 vCPU-hours."]}}